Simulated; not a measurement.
{"formula": "Sc4RuAu3", "space_group": "P4/mmm", "property": "plasma frequency and Fermi velocity", "method": {"name": "r²SCAN", "program": "The DFT code and BoltzTraP2 26.3.1", "known_error": "In our tests on 28 metals, its plasma frequencies missed the measured ones by 13% in the median and were mostly too high, most of all in the magnets Fe and FeSn, at 1.7 and 2.6 times the measured."}, "notes": ["BoltzTraP2 interpolated the bands from 900 irreducible k-points. The sums over the Fermi surface are at 300 K, without spin–orbit coupling. The plasma frequency is Drude's, unscreened. All electrons are taken to have one mean free path λ, which isn't calculated. Correlations that make electrons heavier are left out."], "values": {"plasma_frequency_eV": 4.86, "rms_fermi_velocity_1e5_m_per_s": 5.45, "resistivity_times_mean_free_path_1e-16_ohm_m2": 12.2, "lowest_plasma_frequency_eV": 4.33, "highest_plasma_frequency_eV": 5.11, "resistivity_times_mean_free_path_along_best_axis_1e-16_ohm_m2": 11.5, "resistivity_times_mean_free_path_along_worst_axis_1e-16_ohm_m2": 14.1}, "structure": {"cell": {"a": 3.316, "c": 13.493}, "sites": [["Sc", "2g", 0, 0, 0.1124], ["Sc", "2g", 0, 0, 0.3707], ["Ru", "1c", 0.5, 0.5, 0], ["Au", "1d", 0.5, 0.5, 0.5], ["Au", "2h", 0.5, 0.5, 0.2432]], "relaxed_in": "r²SCAN", "starting_structure": "a calculated one from the Alexandria database"}, "ground_state": {"method": "r²SCAN", "program": "dft", "energy_above_hull_meV_per_atom": 8, "magnetic_order": "none"}, "notes_on_the_results": {"notes": ["The plasma frequency is 5.11 eV in the ab plane and 4.33 along c, with a root mean square of 4.86. On their own k-mesh, these sums have 0.56 states per eV and atom at the Fermi level.", "The resistivity times λ is 11.5 × 10⁻¹⁶ Ω m² in the ab plane and 14.1 along c, with a harmonic mean of 12.2."]}, "run_times": {"this_property": ["r²SCAN single point with band energies, 2 runs (8 atoms, 288 k-points): 18 s (bands at 63 k-points) and 23 s (bands at 144 k-points) on 4 vCPUs (AMD EPYC).", "r²SCAN single point with band energies, 5 runs (8 atoms, 288 k-points): from 9 s (bands at 320 k-points) to 22 s (bands at 900 k-points) on 16 vCPUs (AMD EPYC), summing to 67 s.", "BoltzTraP2, band interpolation and Boltzmann transport, 4 runs (8 atoms, 6 bands): from 8 s (360 irreducible k-points) to 14 s (144 irreducible k-points) on 4 vCPUs, summing to 44 s.", "Together these used 24 vCPU-minutes."]}}